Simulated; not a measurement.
{"property": "adsorption energy", "adsorbate": "AlMe3", "adsorbate_name": "trimethylaluminium", "adsorbate_formula": "C3H9Al", "surface": "Pt(111), with a quarter layer of O in fcc hollows (2×2)", "series": ["Adsorption of the methylaluminium chlorides on Pt(111), with a quarter layer of O in fcc hollows (2×2), changing the number of Cl", "Adsorption of compounds of Al on Pt(111), with a quarter layer of O in fcc hollows (2×2), changing the ligands", "Adsorption of the compounds MMe3 on Pt(111), with a quarter layer of O in fcc hollows (2×2), changing the central atom M", "Adsorption of AlMe3 on metals with adsorbed O, changing the metal, with its usual cover of O"], "definition": "The energy of the slab with one adsorbate, less those of the relaxed clean slab and the free adsorbate, so that a negative one means binding. It has no zero-point, thermal or spin–orbit term.", "method": "Plane-wave PAW DFT, with a dipole correction and Gaussian smearing of 0.2 eV, extrapolated to none. r²SCAN+rVV10 relaxed the slabs at a cutoff of 570 eV with a shifted 2×2 mesh, and their energies are single points with a Γ-centred 3×3 mesh. rev-vdW-DF2 and vdW-DF2 each relaxed the lowest structure and its references again, with no search of its own (so a looser form may be lower in it) and with the slab scaled to its own lattice, at 510 eV (570 for vdW-DF2). The free adsorbate is in a box, at Γ with 0.01 eV of smearing, relaxed from a conformer that the learned potential OrbMol chose. The DFT code's cutoffs are the middle of a smooth edge, and its single points have its search for lower electronic states. The slab's runs have no spin.", "slab": "The slab was cut from the bulk crystal, with 4 atomic layers. The lowest 2 are held at the bulk's places. Its cell has 64 Pt and 4 O, and one adsorbate on one side, which is 0.94 per nm².", "search": "The learned potential PET-MAD with D3 and another learned potential proposed poses from 240 starts and 48 further moves. DFT took a few steps in 17 trials, and went on to relax 11. The search was for the whole molecule, and didn't look for its reactions, whose products may lie much lower. Starts were put in contact, so a barrier may lie between the gas and a structure here.", "known_errors": "This sort of face wasn't checked against measurements. On others r²SCAN+rVV10 mostly bound small adsorbates too strongly, with mean errors of 23% for atoms, radicals and CO on bare metals, 31% for other molecules there and 41% on bare conducting compounds. Against the RPA on its own structures, on Cu, Ru, Mo and TiN, r²SCAN+rVV10 bound molecules more strongly by 0.42 eV on average (44%, in 38 cases), and atoms and radicals by 0.45 eV (12%, in 17). rev-vdW-DF2 did so by 21% and 13%. In 70 random cases, two searches that were at least as thorough as this one differed by over 0.05 eV in five (by up to 1.2 eV, or about 50%), and in a sixth only one of them found a minimum with the molecule whole. So a lower structure is missed in a few per cent or more. In 25 cases, 1.3 to 2 times the area moved the energy by 0.02 eV on average (1%), and 0.19 at most. On ten metallic faces two more held layers moved CO's and O's energies by 0.06 eV on average (2%), and by 0.13 at most.", "notes": ["The energies count from a single molecule, but its vapour can be largely dimers or larger clusters, from which it would bind less strongly."], "adsorption_energy_eV": {"r²SCAN+rVV10": -0.96, "rev-vdW-DF2": -0.73, "vdW-DF2": -0.57}, "agreement": "The 3 functionals agree on the sign. They span 0.39 eV, or 41% of r²SCAN+rVV10's value.", "the_same_from_half_of_Al2Me6_eV": {"r²SCAN+rVV10": -0.4, "rev-vdW-DF2": -0.29, "vdW-DF2": -0.36}, "lower_product_from_another_start": {"about": "So in r²SCAN+rVV10 the whole adsorbate is at best metastable. The barrier to this wasn't calculated and may be high, and other products may lie lower.", "binding": "It is split into C2H6Al (bonded to the surface's O and Pt) and CH3 (bonded to the surface's O). Within the adsorbate 1 Al–C bond opened. Within the slab 2 Pt–O bonds opened.", "energy_from_the_same_zero_eV": {"r²SCAN+rVV10": -4.02, "rev-vdW-DF2": -3.67, "vdW-DF2": null}, "why_null": {"vdW-DF2": "It didn't keep this form in that functional. It is split into CH3Al (bonded to the surface's O and Pt), CH3 (bonded to the surface's Pt) and CH3 (bonded to the surface's O). Within the adsorbate 2 Al–C bonds opened. Within the slab 2 Pt–O bonds opened."}}, "log10_of_the_desorption_rate_per_s": {"about": "Only an estimate, which takes the binding energy for the barrier. Its prefactor of 1e16 per second is assumed, and could be off by two or three powers of ten. Each 0.1 eV of error in the energy is about another, and r²SCAN+rVV10 mostly binds too strongly, so the true rate is probably higher, and may lie outside the range. A reaction may come first.", "150 °C": {"r²SCAN+rVV10": 5, "range_over_the_functionals": [5, 9]}, "300 °C": {"r²SCAN+rVV10": 8, "range_over_the_functionals": [8, 11]}}, "in_r²SCAN+rVV10": {"geometry": {"about": "A bond here is a distance within 0.4 Å of the sum of two covalent radii, or 0.3 Å with H, and a partial one within about 0.7 Å.", "binding": "Its Al is near enough to the surface's Pt for a long or partial bond.", "bonds_to_the_surface": {"adsorbate Al (which had bonds to 3 C) to surface Pt (which had 1 O among its neighbours)": {"ang": [3.14], "bond_index_ICOBI": [0.11]}}, "height_of_its_lowest_Al_over_the_outermost_O_ang": 1.65, "its_most_changed_bonds_free_and_adsorbed_ang": {"Al–C": [[1.953, 1.977], [1.953, 1.977], [1.953, 1.977]]}, "angles_free_and_adsorbed_deg": {"at its bonded Al": [[120.0, 120.0, 120.0], [116.3, 118.1, 118.2]]}, "largest_move_in_the_slab_but_for_H_ang": {"O": 0.02}, "shortest_distance_to_its_periodic_images_ang": 5.94}, "parts_of_the_energy_eV": {"straining_the_slab": 0.01, "straining_the_adsorbate": 0.13, "between_its_periodic_images_without_the_slab": 0.0, "joining_the_two_in_those_shapes": -1.1}, "rVV10's_term_within_the_whole_eV": -0.56, "bader_charges_e": {"net_on_the_adsorbate's_atoms": 0.09, "at_its_closest_bonds_before_and_after": {"adsorbate Al (which had bonds to 3 C)": [2.35, 2.32], "surface Pt (which had 1 O among its neighbours)": [0.25, 0.18]}}, "dipole_of_the_free_adsorbate_debye": 0.0, "work_function_clean_and_covered_eV": [5.89, 5.84], "d_band_centre_of_the_clean_site_from_the_fermi_level_eV": {"Pt": -2.83}, "structure": {"about": "In Å, from the slab's nearest atom, with z along the outward normal.", "cell_ang": [[11.102, 0.0, 0.0], [-5.551, 9.615, 0.0], [0.0, 0.0, 29.0]], "adsorbate": ["Al -0.07 -3.19 1.66", "C -1.76 -2.22 1.97", "H -1.76 -1.20 1.57", "H -1.90 -2.12 3.06", "H -2.65 -2.74 1.60", "C -0.05 -5.14 1.97", "H -0.95 -5.66 1.62", "H 0.00 -5.30 3.05", "H 0.83 -5.64 1.54", "C 1.63 -2.23 1.97", "H 2.50 -2.74 1.55", "H 1.63 -1.19 1.63", "H 1.79 -2.20 3.06"], "nearest_atoms_of_the_slab": ["O 0.00 0.00 0.00", "O -2.79 -4.84 0.00", "O 2.79 -4.84 0.00", "Pt 0.01 -6.43 -1.24", "Pt -2.77 -1.63 -1.24", "Pt 2.78 -1.62 -1.24", "Pt -1.33 -3.99 -1.11", "Pt 0.00 -1.68 -1.11", "Pt 1.34 -4.00 -1.14", "Pt -1.44 0.81 -1.14", "Pt -4.22 -4.00 -1.14", "Pt -2.78 -6.49 -1.12", "Pt 2.78 -6.50 -1.12", "Pt 1.44 0.82 -1.12", "Pt 4.22 -3.99 -1.12"]}}, "as_the_other_functionals_relaxed_it": {"rev-vdW-DF2": {"lattice_longer_by_percent": 0.7, "distance_from_its_Al_to_Pt_ang": 3.01}, "vdW-DF2": {"lattice_longer_by_percent": 4.9, "binding": "No atom of it is within bonding distance of the surface, and it has no ordinary hydrogen bond.", "distance_from_its_Al_to_Pt_ang": 3.76}}, "orbital_levels_from_the_vacuum_eV": {"about": "An empty level within 1.2 eV of the vacuum is left out.", "r²SCAN+rVV10": {"free_adsorbate": {"highest_filled": -6.51}}}, "runs_below": "They are those on the slab with its adsorbate, and any that ran out of memory. The references' had like inputs, and are left out with their warnings. The first steps were stopped after six on purpose, which the DFT code can call a failure.", "run_times": ["relaxations with a learned potential, and not DFT (81 atoms): 25 s on one shared H100.", "search for poses with the learned potential PET-MAD-S 1.6.0 and D3 (81 atoms): 728 s on 16 vCPUs (Intel Xeon).", "r²SCAN+rVV10 first steps from several poses in the DFT code, 5 runs (81 atoms): 800 to 1,520 s each on 8 vCPUs (AMD EPYC).", "r²SCAN+rVV10 relaxation, 11 runs (81 atoms): 279 to 1,894 s each on 8 vCPUs (AMD EPYC).", "r²SCAN+rVV10 single point, 2 runs (81 atoms): 401 to 793 s each on 8 vCPUs (AMD EPYC).", "rev-vdW-DF2 relaxation, 2 runs (81 atoms): 382 to 712 s each on 8 vCPUs (AMD EPYC).", "rev-vdW-DF2 single point, 2 runs (81 atoms): 100 to 177 s each on 8 vCPUs (AMD EPYC).", "vdW-DF2 relaxation, 2 runs (81 atoms): 582 to 1,351 s each on 8 vCPUs (AMD EPYC).", "vdW-DF2 single point, 2 runs (81 atoms): 112 to 218 s each on 16 vCPUs (AMD EPYC, Intel Xeon).", "run in the DFT code that needed more memory: 50 s on 8 vCPUs (AMD EPYC)."]}